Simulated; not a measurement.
{"property": "binding of a point defect to a dislocation", "host": "InP", "host_structure": "zinc-blende", "dislocation": "perfect 60° dislocation", "burgers_vector": "1/2⟨110⟩, 4.18 Å long", "line": "⟨110⟩", "glide_plane": "{111}", "core": "In core", "form": "glide set, with a 5/7 ring and a single period (rings as seen along the line)", "defect": "Fe in place of In", "series": ["Substitutes for In, and its vacancy, at the perfect 60° dislocation (In core) in InP, by defect", "Fe in place of In at the dislocations of InP, by dislocation"], "definition": "The defect's energy in the perfect crystal less that at its best place found at the core, each over the same cell without it, so that a positive value means attraction. The defect is defined by the atoms added and removed, and may take any shape. The main value has the Fermi level at the middle of each method's own gap, and on each side the charge that HSE06 makes stable there, among those found. The cores' own bands keep their filling.", "cell": "A periodic cell of 576 atoms, 16.7 Å long along the line, has two straight dislocations of opposite sign. Each lies 20 Å from the nearest other, and the cell was strained to cancel its mean stress, except along the line. They were begun undissociated, and the cell is too small for widely split partials. The two cores are chemically unlike, and can carry opposite charges, which shifts each one's electrostatic potential. One dislocation takes the defect.", "method": "Plane-wave PAW DFT in our DFT code, at 0 K, with no vibrations or spin–orbit coupling. Every run has a cutoff of 330 eV (the middle of its fade, and below the program's default for many elements) and Gaussian smearing of 0.01 eV. r²SCAN relaxed the structures, at its own lattice. The values in HSE06 and a dielectric-dependent r²SCAN hybrid (10.3% exact exchange, which is 1/ε∞ in r²SCAN) are single points on those. Each supercell's energy follows our DFT code's search for lower electronic states, magnetic ones included. The reference is a perfect supercell of 576 atoms with the same length along the line. Forces are under 0.02 eV/Å, at the k-point (¼, ¼, ¼). Charged cells have Kumagai and Oba's correction, with r²SCAN's static permittivity (a mean of 12.7), and the two cells are aligned by the potential at the atoms farthest from the cores. A charge counts only where our own test finds its carriers bound to the defect, and not spread through the cell or along a core. A carrier that only a hybrid's own relaxation would trap is missed.", "search": "At the core the learned potential PET-OMat made 56 relaxations, from unlike sites and from random leaps. At each charge of the main search another learned potential relaxed 36 starts. DFT relaxed 12 structures: the lowest of those and some sites picked for their strain or bonding, and at other charges its own lowest and some with a bond opened. The perfect crystal was searched likewise, with 3 in DFT.", "known_errors": "This kind of calculation missed its small check against measurements. In Si, r²SCAN binds neutral O 44% and neutral B 90% more strongly than measured, and neutral Au 53% more weakly, though measurements average over sites. A weaker check of sites, mostly against images of nitride alloys, passed with 9 of 10: in eight cases in GaN, AlN and diamond (four from one experiment) r²SCAN puts the solute on the observed side of the core, as its size alone would, and in GaN it picks the dislocation that gathers more Al, but not the one that gathers more Mg. Binding energies in other hosts, and the charge levels, are unchecked. In 15 repeats, a cell with 1.8 times the atoms changed r²SCAN's binding by 0.025 eV (3%) on average, and by up to 0.08 eV (20%) for a charged dopant in GaAs. In 5, a longer line changed it by 0.016 eV (1%) on average. In 29 random cases, two searches from different seeds, one twice as wide and neither with exchanges of atoms, gave main values within 0.05 eV in 25. For a vacancy and an interstitial in SiC they differed by 0.6 and 0.7 eV (19 and 66%). In 6 cases the energy at some charge differed by over 0.1 eV, so the other charges and the levels are less sure. On 67 bindings in 14 semiconductors, r²SCAN in VASP differed by 0.024 eV (2%) on average, and at most by 0.18 eV (43%), for Cu in InP. That leaves out five in which VASP ended in another spin state, and those in which it gave no value. In 58 tests of r²SCAN, PBEsol and RPBE on small cells, these settings gave forces within 0.5% of those at 600 eV with the default cores.", "charge": {"at_the_core": 0, "in_the_perfect_crystal": -1}, "binding_energy_eV": {"r²SCAN": 0.62, "HSE06": 0.34, "dielectric-dependent r²SCAN hybrid": 0.49}, "agreement": "All find attraction. They span 0.28 eV, or 58% of their mean size.", "by_charge": {"+1": {"r²SCAN at the core": "leaves holes in a band", "r²SCAN in the perfect crystal": "leaves holes in a band"}, "0": {"r²SCAN at the core": "4 P at 2.32–2.34 Å, 5.0 μB", "r²SCAN in the perfect crystal": "4 P at 2.37–2.38 Å, 5.0 μB", "binding_eV": {"r²SCAN": 0.42, "HSE06": 0.4}}, "−1": {"r²SCAN at the core": "4 P at 2.33–2.35 Å, 4.0 μB", "r²SCAN in the perfect crystal": "4 P at 2.38–2.39 Å, 4.0 μB", "binding_eV": {"r²SCAN": 0.4, "HSE06": 0.31}}}, "charge_levels": {"about": "Transitions between the charges that count, in eV above the perfect crystal's valence edge, so with no shallow, hydrogen-like ones. HSE06 has only the charges that r²SCAN makes stable, or nearly so, in or near its gap, at the core or in the crystal. The core's are given only within the window in which the clean core stays neutral, as judged by the clean array's bands and by opening or forming a bond to trap two carriers, with like trials of one.", "r²SCAN": {"crystal's_gap": 1.03, "in_the_perfect_crystal": {"0/−1": 0.71}, "window": [0.22, 0.89], "at_the_core": {"0/−1": 0.73}, "binding_eV_with_the_Fermi_level_at_the_window's_ends": [0.42, 0.4]}, "HSE06": {"crystal's_gap": 1.36, "in_the_perfect_crystal": {"0/−1": 0.62}, "window": [0.24, 1.2], "at_the_core": {"0/−1": 0.7}, "binding_eV_with_the_Fermi_level_at_the_window's_ends": [0.4, 0.31]}}, "by_place": {"about": "r²SCAN's binding at each unlike place that it relaxed, with the charge 0 there and in the perfect crystal.", "columns": ["x from the core's middle (Å)", "y", "the clean site's volume (% over the crystal's)", "nearest atoms", "binding (eV)"], "rows": [[-1.5, 4.3, -5.5, "4 P at 2.32–2.34 Å", 0.42], [2.0, 4.3, -5.2, "4 P at 2.32–2.35 Å", 0.31], [2.8, 1.0, 2.7, "3 P + 1 In at 2.30–2.70 Å", 0.13], [-9.7, -9.6, 0.0, "4 P at 2.37–2.38 Å", 0.01, "between the dislocations"], [-0.2, 1.3, 22.7, "2 P at 2.23–2.25 Å, with 3 μB, for 5 in the crystal", -0.16]]}, "structures_in_r²SCAN": {"about": "Of the main states. Atoms are given in Å from the guest, with z along the line, and at the core y normal to {111}. The crystal's nearest neighbours are 2.56 Å apart. A Löwdin charge depends on its basis, and suits only a comparison of the two places.", "clean_core": {"period_ang": 4.18, "in_8.35_ang_of_line": {"rings_of_3_4_5_or_7_atoms": {"5": 2, "7": 6}, "atoms_without_their_four_usual_neighbours": {"In bonded to 1 In and 2 P": 2, "In bonded to 1 In and 3 P": 2}}, "shortest_and_longest_bonds_ang": {"In–P": [2.48, 2.73], "In–In": [2.75, 2.75]}, "least_and_greatest_bond_angle_deg": [92, 144]}, "at_the_core": {"ang_from_the_core's_middle": 4.6, "side": "the extra half-plane's (compressed)", "clean_site's_Voronoi_volume_percent_over_the_crystal's": -5.5, "clean_site's_neighbours": {"P": 4}, "electron's_potential_energy_at_the_clean_site_over_the_far_atoms'_eV": -0.03, "nearest_atoms": "4 P at 2.32–2.34 Å", "ang_off_its_site": 0.06, "host_atoms_that_moved_over_0.3_bonds": 0, "Lowdin_charge_e": 1.11, "moment_added_to_the_cell_muB": 5.0, "guest's_Hirshfeld_moment_muB": 3.55, "atoms": ["Fe 0.00 0.00 0.00", "P 1.07 -0.82 1.89", "P -0.07 2.33 0.04", "P -2.12 -0.95 0.25", "P 1.06 -0.68 -1.97", "In 1.43 -3.04 -1.14", "In -3.42 -0.16 -1.83", "In 3.47 0.03 1.85", "In -1.85 -3.49 0.53", "In 2.27 3.30 -0.12", "In -1.25 3.27 -2.01", "In -1.26 3.28 2.10", "In -0.02 0.00 4.10", "In -3.46 -0.16 2.28", "In 3.48 0.04 -2.27", "In 0.00 0.00 -4.18", "In 1.47 -3.12 2.91"]}, "in_the_perfect_crystal": {"nearest_atoms": "4 P at 2.38–2.39 Å", "ang_off_its_site": 0.0, "host_atoms_that_moved_over_0.3_bonds": 0, "Lowdin_charge_e": 0.98, "moment_added_to_the_cell_muB": 4.0, "guest's_Hirshfeld_moment_muB": 3.34, "charge_correction_eV": 0.05, "atoms": ["Fe 0.00 0.00 0.00", "P -2.25 -0.79 0.00", "P -0.01 2.38 0.00", "P 1.13 -0.80 -1.94", "P 1.13 -0.80 1.94", "In -2.38 -3.33 0.00", "In 2.35 3.36 0.00", "In 0.02 -0.02 -4.11", "In 0.02 -0.02 4.11", "In -3.57 -0.02 2.03", "In -1.18 3.37 2.04", "In -3.57 -0.02 -2.04", "In -1.17 3.37 -2.04", "In 3.55 -0.02 -2.08", "In 1.20 -3.34 -2.08", "In 1.20 -3.34 2.08", "In 3.55 -0.02 2.08"]}}, "run_times": ["r²SCAN relaxation of the host alone in the dipole's cell, with a search for lower electronic states, in our DFT code (576 atoms): 53 s on one H200.", "a search of a defect's sites and shapes, with the learned potential PET-OMat, 2 runs (576 atoms): 147 to 160 s each on 16 vCPUs (AMD EPYC).", "r²SCAN relaxation of the defect in the dipole's cell, with a search for lower electronic states, in our DFT code, 12 runs (576 atoms): 130 to 344 s each on one H100.", "relaxations with a learned potential, and not DFT, 6 runs (576 atoms): 6 to 14 s each on one shared H100.", "HSE06 single point of the defect in the dipole's cell, with a search for lower electronic states, in our DFT code, 3 runs (576 atoms): 566 to 754 s each on one H100.", "HSE06 single point of the host alone in the dipole's cell, with a search for lower electronic states, in our DFT code (576 atoms): 116 s on one H100.", "r²SCAN relaxation of carriers that the clean core traps, in the dipole's cell, with a search for lower electronic states, in our DFT code, 6 runs (576 atoms): 145 to 476 s each on one H100.", "HSE06 single point of carriers that the clean core traps, in the dipole's cell, with a search for lower electronic states, in our DFT code, 3 runs (576 atoms): 125 to 128 s each on one H100.", "r²SCAN relaxation of the host after the guest has left, in the dipole's cell, with a search for lower electronic states, in our DFT code, 2 runs (576 atoms): 57 to 59 s each on one H100.", "dielectric-dependent r²SCAN hybrid single point of the defect in the dipole's cell, with a search for lower electronic states, in our DFT code (576 atoms): 508 s on one H100.", "dielectric-dependent r²SCAN hybrid single point of the host alone in the dipole's cell, with a search for lower electronic states, in our DFT code (576 atoms): 153 s on one H100.", "r²SCAN relaxation of the host alone in the perfect supercell, with a search for lower electronic states, in our DFT code (576 atoms): 46 s on one H100.", "r²SCAN relaxation of the defect in the perfect supercell, with a search for lower electronic states, in our DFT code, 3 runs (576 atoms): 129 to 169 s each on one H100.", "HSE06 single point of the defect in the perfect supercell, with a search for lower electronic states, in our DFT code, 2 runs (576 atoms): 873 to 941 s each on one H100.", "HSE06 single point of the host alone in the perfect supercell, with a search for lower electronic states, in our DFT code (576 atoms): 111 s on one H200.", "dielectric-dependent r²SCAN hybrid single point of the defect in the perfect supercell, with a search for lower electronic states, in our DFT code (576 atoms): 758 s on one H100.", "dielectric-dependent r²SCAN hybrid single point of the host alone in the perfect supercell, with a search for lower electronic states, in our DFT code (576 atoms): 148 s on one H200."]}